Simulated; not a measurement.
{"formula": "Ce7FeBr12", "space_group": "R-3", "property": "a calculation that gave no result", "of": {"calculation": "a calculation of field gradients", "settings": {"element": "Br", "spin_orbit": false}}, "method": {"name": "a calculation of field gradients, for the crystal as relaxed in r²SCAN+rVV10", "program": "dft"}, "notes": ["The remaining notes are on the crystal's structure and ground state.", "r²SCAN leaves the 4f electron of trivalent Ce at the Fermi level, which can make an insulator a metal. A partly filled 4f shell has several states in r²SCAN, and a calculation can end in one that is up to 0.1 eV per atom above the lowest.", "Beside the open 4f shell of trivalent Ce, Eu or Yb, the gap in r²SCAN+rVV10 usually opens at the 4f levels, and was 4 to 8 times too narrow in our tests on five oxides.", "r²SCAN+rVV10 can choose the wrong magnetic order, or give one to a crystal that really has none.", "r²SCAN puts the magnetic metals Cr, Fe and Co too low in energy beside many of their compounds, so this crystal's energy above the hull may be too high."], "structure": {"cell": {"a": 15.012, "c": 10.377}, "sites": [["Ce", "3a", 0, 0, 0], ["Ce", "18f", 0.0422, 0.1631, 0.3452], ["Fe", "3b", 0, 0, 0.5], ["Br", "18f", 0.0217, 0.5875, 0.1607], ["Br", "18f", 0.0495, 0.1874, 0.8411]], "relaxed_in": "r²SCAN+rVV10", "starting_structure": "a calculated one from the Alexandria database"}, "ground_state": {"method": "r²SCAN+rVV10", "program": "dft", "energy_above_hull_meV_per_atom": 16, "magnetic_order": "antiferromagnetic", "kind_of_order_is_decided_in_this_method": false}, "notes_on_the_results": {"notes": ["It was stopped before it finished.", "The remaining notes are on the crystal's structure and ground state.", "Against the structure on which the magnetic orders were first compared, the lowest one's relaxation shifts atoms by up to 0.05 Å."]}, "run_times": {"this_calculation": ["r²SCAN+rVV10 single point with electric field gradients, with its SCF unconverged, 2 runs (40 atoms, 80 k-points, spin-polarised): 2.3 to 2.4 h each on 16 vCPUs (Intel Xeon).", "r²SCAN+rVV10 single point with electric field gradients, out of memory (40 atoms, 80 k-points, spin-polarised): 2 s on 32 vCPUs (Intel Xeon).", "Together these used 74 vCPU-hours."]}}